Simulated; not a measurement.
{"formula": "BaAu2Bi2", "space_group": "P4/nmm", "property": "optical response and colour of a metal", "method": {"name": "r²SCAN+rVV10", "program": "dft", "known_error": "In our tests on 21 metals, its reflectance near 633 nm missed the measured one by 4 percentage points in the median, but by 19 to 28 in copper, TiN and AuAl₂, and in an earlier test by 38 in VN."}, "notes": ["The spectrum is that of independent particles, without local fields or spin–orbit coupling. The free electrons' damping isn't calculated, but taken as 0.1 eV. The transitions between bands are smeared by 0.1 eV, and their lifetimes, which would smooth peaks and dips, are left out.", "A reflectance is a flat surface's at normal incidence, and the colour is that of its mirror reflection in daylight. They and ε are means over polarisations. The film is free-standing and has that mean ε, and the sunlight is AM1.5G. The sphere is far smaller than the wavelength, and a value for a range is a mean over photon energy.", "r²SCAN+rVV10 puts the filled d bands of Au too high, so any transitions from them begin too low, in a true metal by some tenths of an eV.", "The lowest plasmon is taken as the first energy at which ε₁ rises through zero with an ε₂ under 2, or under 5 if that zero is sharp. The strongest peak of energy loss can lie far higher. Over 8 eV ε₁ often grazes zero, so the plasmon can be many eV wide, and another zero could have counted. Its energy hasn't been tested against measurement."], "values": {"unscreened_plasma_energy_of_free_electrons_eV": 4.19, "least_unscreened_plasma_energy_over_polarisations_eV": 2.39, "polarisation_of_plasmon_and_onset": "across c", "lowest_plasmon_eV": 10.57, "interband_onset_eV": null, "reflectance_percent": {"450 nm": 46, "550 nm": 52, "633 nm": 54, "650 nm": 55}, "permittivity_at_633_nm": {"ε1": -0.46, "ε2": 20}, "interband_ε2": {"0.5 eV": 22, "0.75 eV": 21, "1 eV": 19, "1.25 eV": 19, "1.5 eV": 19, "2 eV": 19, "3 eV": 14, "5 eV": 7.1}, "plasmonic_quality_−ε1/ε2_at_633_nm": 0.02, "colour_CIELAB": {"L*": 77, "a*": 1, "b*": 5, "C*": 6}, "sunlight_absorbed_by_an_opaque_piece_percent": 45, "daylight_through_a_10_nm_film_percent": 28, "width_of_hyperbolic_range_eV": 0.0, "absorption_of_a_small_sphere_in_water_um2_per_um3": {"400 to 700 nm": 17, "700 to 1350 nm": 5.9}, "mean_interband_ε2_from_800_to_2500_nm": 20}, "structure": {"origin_choice": 2, "cell": {"a": 5.019, "c": 11.336}, "sites": [["Ba", "2c", 0.25, 0.25, 0.2343], ["Au", "2a", 0.75, 0.25, 0], ["Au", "2c", 0.25, 0.25, 0.6313], ["Bi", "2b", 0.75, 0.25, 0.5], ["Bi", "2c", 0.25, 0.25, 0.8753]], "relaxed_in": "r²SCAN+rVV10", "starting_structure": "a calculated one from the Open Quantum Materials Database"}, "ground_state": {"method": "r²SCAN+rVV10", "program": "dft", "energy_above_hull_meV_per_atom": 12, "magnetic_order": "none"}, "notes_on_the_results": {"notes": ["The free electrons' plasma energy is 4.19 eV (4.8 across c and 2.4 along c). The plasmon is given for light polarised across c, where the crystal conducts best. That polarisation's ε₁ first rises through zero at 1.67 eV, but with an ε₂ of 18 that is too damped to count as a plasmon. The lowest zero that is sharp, or has little loss, is the plasmon at 10.57 eV.", "For light polarised across c, the ε₂ of the transitions between bands is already over 1 at 0.3 eV, the lowest energy that is looked at, so no onset is given. A clear window, in which it stays under 1 just above the plasmon, is looked for only where the plasmon lies under 5 eV.", "At 633 nm, by axis, ε is −2.1 + 18i across c and 2.8 + 24i along c.", "The absorption of a small sphere of it in water has no strong, clear peak between 0.5 and 5 eV, but rises to 73 μm² per μm³ by 5 eV. The sphere's plasmon needs ε₁ near −3.5 and a small ε₂.", "From 0.62 eV to 1.67 eV, ε₁ is negative for one polarisation and positive for another, and that is the widest of several such stretches. But to count as hyperbolic it has to be larger in size than ε₂ in both, and no such range is 0.05 eV wide. Within that stretch it comes nearest at 0.75 eV, where ε is −28 + 33i across c and 9.3 + 11i along c.", "The remaining notes are on the crystal's structure and ground state.", "The crystal lies 12 meV per atom above another structure of this formula, one built by analogy in space group P2_1/m."]}, "run_times": {"this_property": ["r²SCAN+rVV10 single point with independent-particle optics (10 atoms, 216 k-points, 168 bands, k·p interpolation between the k-points): 69 s on 4 vCPUs (AMD EPYC)."]}}